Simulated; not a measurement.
{"formula": "Mn4Nb2O9", "space_group": "P-3c1", "property": "relaxed structure and ground state", "method": {"name": "RPBE", "program": "dft", "in_general": "The crystal is relaxed with density functional theory in a plane-wave PAW code, using RPBE, a GGA functional, with spin. DFT starts from a learned potential's guess (PET-MAD or PET-OMat) where that lies near the starting structure, and from the starting structure too where the guess goes far. A few collinear magnetic orders are tried wherever a moment survives, and the relaxation keeps the starting symmetry unless such an order lowers it. All this is at 0 K, for perfectly ordered crystals, without zero-point energy, spin–orbit coupling, a Hubbard U or long-range dispersion forces."}, "structure": {"cell": {"a": 5.36, "c": 14.611}, "sites": [["Mn", "4d", "1/3", "2/3", 0.0163], ["Mn", "4d", "1/3", "2/3", 0.2981], ["Nb", "4c", 0, 0, 0.142], ["O", "6f", 0.281, 0, 0.25], ["O", "12g", 0.0209, 0.3326, 0.9144]], "relaxed_in": "RPBE", "starting_structure": "a measured one from the Crystallography Open Database", "before_relaxation": {"space_group": "P-3c1", "cell": {"a": 5.329, "c": 14.315}, "sites": [["Mn", "4d", "1/3", "2/3", 0.019], ["Mn", "4d", "1/3", "2/3", 0.3034], ["Nb", "4c", 0, 0, 0.1426], ["O", "6f", 0.276, 0, 0.25], ["O", "12g", 0.028, 0.336, 0.914]]}}, "values": {"volume_Å3_per_atom": 12.12, "density_g_per_cm3": 5.02, "formation_energy_eV_per_atom": -1.906, "band_gap_eV": 1.63, "least_direct_gap_eV": 1.65, "magnetic_order": "antiferromagnetic", "net_spin_moment_μB_per_formula_unit": 0.0, "largest_atomic_spin_moment_μB": 4.06}, "measured": ["Measured at an unlisted temperature: a = 5.329 Å and c = 14.315 Å (Rohweder and Müller-Buschbaum, Journal of the Less Common Metals, 1988; COD 2002395). The relaxed volume is 3.3% larger. In the measured cell, the relaxed fractional coordinates put every atom within 0.08 Å of its measured place."], "notes_on_the_results": {"notes": ["Relaxed Mn₄Nb₂O₉: space group P-3c1, 30 atoms in the primitive cell, 12.12 Å³ per atom, 5.02 g/cm³", "Neighbours: Mn1 has 6 O (3 at 2.15 and 3 at 2.29 Å) [MnO₆ octahedron, angles 82 to 100°]. Mn2 has 6 O (3 at 2.07 and 3 at 2.43 Å) [MnO₆ octahedron, uneven bonds, angles 76 to 109°]. Nb has 6 O (3 at 1.92 and 3 at 2.18 Å) [NbO₆ octahedron, uneven bonds, angles 73 to 103°]. O1 has 2 Mn at 2.07 Å and 2 Nb at 2.18 Å. O2 has 1 Nb at 1.92 Å and 3 Mn (1 at 2.15, 1 at 2.29 and 1 at 2.43 Å). The shortest Mn–Mn distance is 3.13 Å, Nb–Nb 3.16 Å and Mn–Nb 3.22 Å.", "Formation energy: −1.906 eV per atom, from α-Mn (space group I-43m, taken as ferrimagnetic, unlike the real metal), bcc Nb (space group Im-3m) and O₂ molecules.", "Magnetism: antiferromagnetic, with no net moment. Spins are opposed in all of the Mn1–Mn1 pairs at 3.13 Å and in none of the Mn1–Mn2 pairs at 3.19 Å. The spins form alternating (100) layers, 1.6 to 3.1 Å apart. The moments within atomic spheres, whose radii are about 0.4 of each atom's shortest bond and so grow with it, are Mn1 ±4.06, Mn2 ±3.94 μB.", "This is the lowest state found from 52 collinear starts. On the structure relaxed from parallel spins, rougher runs with fewer k-points give the states these energies in meV per Mn, by the share of pairs that are opposed: this order (all of Mn1–Mn1 at 3.17 Å, none of Mn1–Mn2 at 3.18 Å and all of Mn2–Mn2 at 6.57 Å), −88; all of Mn1–Mn1 at 3.17 Å, half of Mn1–Mn2 at 3.18 Å and all of Mn2–Mn2 at 6.57 Å, −82; all of Mn1–Mn1 at 3.17 Å, half of Mn1–Mn2 at 3.18 Å and none of Mn2–Mn2 at 6.57 Å, −82; parallel, 0. With each relaxed and with the full k-points, this state lies 95 meV per Mn below parallel spins. The list leaves out further states, from −76 up.", "Band gap (RPBE): 1.63 eV, indirect, from Γ to M. The least direct gap is 1.65 eV, at M."]}, "run_times": {"this_calculation": ["The learned potential PET-OMat, first guess at the structure, which DFT may not use (30 atoms): 15 s on 4 vCPUs (Intel Xeon).", "RPBE single point, 45 runs (30 atoms, 36 k-points, spin-polarised): from 9 s to 33 s (both of those: light settings) on 4 vCPUs, summing to 15 min.", "RPBE single point, 10 runs (spin-polarised): from 7 s to 21 s (both of those: 60 atoms, 18 k-points, light settings) on 16 vCPUs, summing to 2.1 min.", "RPBE relaxation, 2 runs (30 atoms, spin-polarised, 7 steps): 16 s (72 k-points) and 21 s (36 k-points) on 16 vCPUs (AMD EPYC).", "RPBE single point with band energies, 2 runs (30 atoms, 144 k-points, spin-polarised): 17 s (bands at 11 k-points) and 26 s (bands at 48 k-points) on 16 vCPUs (AMD EPYC).", "Together these used 1.9 vCPU-hours."]}}